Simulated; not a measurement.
{"formula": "RbFeIrO6", "space_group": "C2", "property": "Bader charges", "method": {"name": "r²SCAN+U (U = 2.5 eV on Fe), with Bader's analysis of the density", "program": "our DFT code", "known_error": "In our tests on over 100 crystals, our DFT code's and VASP's mean charges of an element differed by 0.01 e in the median, and by about 0.3 e at most, in perchlorates, where our DFT code's match a calculation with all the electrons."}, "notes": ["Sites are numbered by element in the order of the structure's list, and are given only where an element's atoms differ by 0.05 e or more.", "A Bader charge is not an oxidation state: in a salt it's usually smaller, and in an alloy it also counts how the atoms share the space.", "Our own script averages the atoms' charges, and gives any maximum of the density on a bond between two like atoms of a non-metal or metalloid to those atoms.", "The values leave out spin–orbit coupling.", "The remaining notes are on the crystal's structure and ground state.", "The magnetic orders were compared without spin–orbit coupling, which is strong on Ir, and can change which is lowest.", "r²SCAN+U can choose the wrong magnetic order, or give one to a crystal that really has none."], "caution": "The crystal's structure or ground state is in some doubt; see the notes after the results.", "values": {"mean_charges_e": {"Rb": 0.92, "Fe": 1.95, "Ir": 2.41, "O": -0.88}, "charges_of_unlike_sites_e": {"O1": -0.89, "O2": -0.83, "O3": -0.92}, "mean_basin_volumes_Å3": {"Rb": 27.1, "Fe": 7.1, "Ir": 10.5, "O": 15.3}}, "structure": {"cell": {"a": 5.328, "b": 8.645, "c": 6.219, "beta": 92.78}, "sites": [["Rb", "2a", 0, 0, 0], ["Fe", "2b", 0, 0.6812, 0.5], ["Ir", "2b", 0, 0.3386, 0.5], ["O", "4c", 0.1034, 0.5183, 0.6707], ["O", "4c", 0.1849, 0.2209, 0.687], ["O", "4c", 0.1969, 0.8215, 0.6591]], "relaxed_in": "r²SCAN+U (U = 2.5 eV on Fe)", "starting_structure": "a calculated one from the Alexandria database"}, "ground_state": {"method": "r²SCAN+U", "program": "our DFT code", "energy_above_hull_meV_per_atom": 100, "magnetic_order": "ferrimagnetic", "kind_of_order_is_decided_in_this_method": false}, "notes_on_the_results": {"notes": ["The basins leave out 5% of the cell, where the density is under 0.001 electrons per bohr³.", "The remaining notes are on the crystal's structure and ground state.", "The crystal's relaxation began in space group P312 with 9 atoms in the primitive cell, and didn't keep that symmetry.", "The magnetic order is undecided, since the lowest states are too close to rank with confidence.", "The crystal has moments on Ir, which has no U, and in our tests on such compounds the gap in r²SCAN+U was typically a third of HSE06's."]}, "run_times": {"this_property": ["Our DFT code, r²SCAN+U single point with Bader charges (9 atoms, 252 k-points, spin-polarised): 37 s on 16 vCPUs (Intel Xeon)."]}}